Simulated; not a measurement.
{"formula": "Ni6Sb", "space_group": "R-3m", "property": "orbital make-up of the electronic states", "method": {"name": "r²SCAN, with Löwdin's projections of the states", "program": "our DFT code", "known_error": "In our tests on 61 crystals, our DFT code and VASP agreed within 0.05 eV on a centre and 1 point on a share nine times in ten, but another choice of orbitals often changes a share by 10 to 60% of itself, and typically moves a centre by 0.1 eV, or by 0.3 for an early metal's d and 0.7 for a metal's p."}, "notes": ["Our DFT code projects the states on free atoms' orbitals, made orthogonal by Löwdin's method, and our own script averages over energy, so counts and shares are approximate.", "A shell's centre is the mean energy of the middle 80% of its filled states, over all its element's atoms, and its marks are the means around their 10% and 90% points. Its count includes its share of the bonds, so a formally empty shell has one too.", "Energies are from the Fermi level, and states are counted down to −12 eV, or −17 for Sb 5s and Sb 5p. A shell may have gaps between its marks, so its centre is a mean and needn't be a level. Weight in a distant band can pull a mark far out, and the centre too.", "Densities of states are of both spins, and are converged to about 5%, except beside narrow peaks and in dips. Those at the Fermi level are averaged over about 0.1 eV, so beside a steep edge they take in its tail.", "The rest of the states lies in shells that aren't named, such as most elements' outer s, or in no orbital, as between the atoms. Most metals' empty p shells aren't projected on, so their neighbours' counts and shares take in part of that weight.", "These states are calculated without spin–orbit coupling, which would split Sb 5p."], "caution": "The crystal's structure or ground state is in some doubt; see the notes after the results.", "values": {"filled_shells": {"Ni 3d": {"electrons_per_atom": 8.9, "centre_eV": -1.76, "lower_mark_eV": -3.6, "upper_mark_eV": -0.4}, "Sb 5s": {"electrons_per_atom": 1.5, "centre_eV": -11.19, "lower_mark_eV": -12.5, "upper_mark_eV": -5.6}, "Sb 5p": {"electrons_per_atom": 3.6, "centre_eV": -5.37, "lower_mark_eV": -7.4, "upper_mark_eV": -2.3}}, "states_at_the_fermi_level_per_eV_per_atom": 0.83, "mean_states_per_eV_per_atom_in_ranges_from_the_fermi_level": {"−1.5 to 0 eV": 2.32, "−0.3 to 0 eV": 1.42, "0 to 0.3 eV": 0.71, "0 to 1.5 eV": 0.5}, "shares_at_the_fermi_level_percent": {"Ni 3d": 89, "Sb 5p": 3, "Sb 5s": 1, "the rest": 7}, "states_at_the_fermi_level_per_eV_per_atom_of_its_element": {"Ni 3d": 0.87, "Sb 5s": 0.058, "Sb 5p": 0.17}}, "structure": {"cell": {"a": 4.033, "c": 17.427}, "sites": [["Ni", "6c", 0, 0, 0.1449], ["Ni", "6c", 0, 0, 0.2826], ["Ni", "6c", 0, 0, 0.4338], ["Sb", "3a", 0, 0, 0]], "relaxed_in": "r²SCAN", "starting_structure": "a calculated one from the Alexandria database"}, "ground_state": {"method": "r²SCAN", "program": "our DFT code", "energy_above_hull_meV_per_atom": 115, "magnetic_order": "none", "kind_of_order_is_decided_in_this_method": false}, "notes_on_the_results": {"notes": ["Within 1.5 eV of the Fermi level the density of states, per eV and atom and averaged over about 0.1 eV, is highest (4.85) at −0.70 eV. It stays above half of that from −0.97 to −0.43 eV. Within 1.5 eV of the Fermi level it is lowest (0.31) at the upper end of that range.", "The remaining notes are on the crystal's structure and ground state.", "The magnetic order is undecided, since the lowest states are too close to rank with confidence."]}, "run_times": {"this_property": ["Our DFT code, r²SCAN single point with density of states (7 atoms, 10×10×10 k-mesh, 19×19×19 k-mesh for the density of states): 20 s on 16 vCPUs (AMD EPYC)."]}}